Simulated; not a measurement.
{"formula": "BaPdPtIn5", "space_group": "Imm2", "property": "plasma frequency and Fermi velocity", "method": {"name": "r²SCAN", "program": "The DFT code and BoltzTraP2 26.3.1", "known_error": "In our tests on 28 metals, its plasma frequencies missed the measured ones by 13% in the median and were mostly too high, most of all in the magnets Fe and FeSn, at 1.7 and 2.6 times the measured."}, "notes": ["BoltzTraP2 interpolated the bands from 188 irreducible k-points. The sums over the Fermi surface are at 300 K, without spin–orbit coupling. The plasma frequency is Drude's, unscreened. All electrons are taken to have one mean free path λ, which isn't calculated. Correlations that make electrons heavier are left out."], "values": {"plasma_frequency_eV": 4.37, "rms_fermi_velocity_1e5_m_per_s": 8.17, "resistivity_times_mean_free_path_1e-16_ohm_m2": 22.3, "lowest_plasma_frequency_eV": 3.7, "highest_plasma_frequency_eV": 5.01, "resistivity_times_mean_free_path_along_best_axis_1e-16_ohm_m2": 17.2, "resistivity_times_mean_free_path_along_worst_axis_1e-16_ohm_m2": 29.1}, "structure": {"cell": {"a": 4.481, "b": 7.949, "c": 10.988}, "sites": [["Ba", "2a", 0, 0, 0], ["Pd", "2b", 0, 0.5, 0.2342], ["Pt", "2b", 0, 0.5, 0.7594], ["In", "2b", 0, 0.5, 0.9981], ["In", "4d", 0, 0.1943, 0.3408], ["In", "4d", 0, 0.1933, 0.6517]], "relaxed_in": "r²SCAN", "starting_structure": "a calculated one from the Open Quantum Materials Database"}, "ground_state": {"method": "r²SCAN", "program": "dft", "energy_above_hull_meV_per_atom": 1, "magnetic_order": "none"}, "notes_on_the_results": {"notes": ["The plasma frequency is 5.01 eV along a, 4.30 along c and 3.70 along b, with a root mean square of 4.37. On their own k-mesh, these sums have 0.27 states per eV and atom at the Fermi level.", "The resistivity times λ is 17.2 × 10⁻¹⁶ Ω m² along a, 23.7 along c and 29.1 along b, with a harmonic mean of 22.3."]}, "run_times": {"this_property": ["r²SCAN single point with band energies (8 atoms, 288 k-points, bands at 78 k-points): 37 s on 4 vCPUs (AMD EPYC).", "r²SCAN single point with band energies, 2 runs (8 atoms, 288 k-points): 17 s (bands at 188 k-points) and 27 s (bands at 320 k-points) on 16 vCPUs (AMD EPYC).", "BoltzTraP2, band interpolation and Boltzmann transport, 2 runs (8 atoms, 5 bands): 9 s (78 irreducible k-points) and 9 s (188 irreducible k-points) on 4 vCPUs (Intel Xeon).", "Together these used 15 vCPU-minutes."]}}